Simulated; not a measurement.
{"formula": "Y3InSe6", "space_group": "Cmc2_1", "property": "relaxed structure and formation energy", "method": {"name": "r²SCAN+rVV10", "program": "dft", "known_error": "On compounds with a large volume per atom in our tests, it missed measured formation enthalpies by 0.06 eV per atom and volumes by 1.7% on average. Its competing phases and elements may have used any of our builds. Put on one zero, their energies agreed within 0.13 meV per atom in nine of ten, but about one magnetic run in fifty ended in another state."}, "notes": ["A learned potential took the relaxation's first steps, and DFT finished it. No distortion of lower symmetry was looked for, except any that an order of spins or orbitals brings, so the crystal may be unstable against one.", "The hull is built from a list of measured and predicted phases of these elements, in the same method. Most of those were relaxed by a learned potential and then loosely by DFT, which in a few left the potential's cell as it was.", "In our tests the cohesive energies of 22 transition metals missed by 0.4 eV per atom on average, and a compound carries its elements' errors in proportion.", "A label such as Y1 counts that element's sites, in the structure's order.", "The formation energy is relative to hcp Y (ferromagnetic in r²SCAN+rVV10, unlike the real metal; the moments lower that metal by about 40 meV per Y atom), fcc In and trigonal Se.", "The gap in r²SCAN+rVV10 is typically 20 to 30% too narrow, by our tests."], "structure": {"cell": {"a": 11.173, "b": 13.891, "c": 6.84}, "sites": [["Y", "4a", 0, 0.0941, 0], ["Y", "8b", 0.1849, 0.4024, 0.0973], ["In", "4a", 0, 0.2962, 0.6238], ["Se", "4a", 0, 0.2788, 0.2528], ["Se", "4a", 0, 0.4662, 0.7928], ["Se", "8b", 0.1632, 0.0355, 0.2962], ["Se", "8b", 0.1743, 0.2271, 0.8297]], "relaxed_in": "r²SCAN+rVV10", "before_relaxation": {"source": "a calculated one from the Alexandria database", "space_group": "Cmc2_1", "cell": {"a": 11.258, "b": 14.061, "c": 6.907}, "sites": [["Y", "4a", 0, 0.0941, 0], ["Y", "8b", 0.1853, 0.4025, 0.0974], ["In", "4a", 0, 0.2969, 0.6239], ["Se", "4a", 0, 0.2793, 0.2509], ["Se", "4a", 0, 0.467, 0.7931], ["Se", "8b", 0.1631, 0.0342, 0.2963], ["Se", "8b", 0.1742, 0.2271, 0.8311]]}}, "values": {"formation_energy_eV_per_atom": -1.797, "energy_above_hull_meV_per_atom": 16, "cohesive_energy_eV_per_atom": 4.99, "band_gap_eV": 1.81, "gap_is_direct": false, "least_direct_gap_eV": 2.01, "density_g_per_cm3": 5.35, "volume_Å3_per_atom": 26.54, "magnetic_order": "none", "dimensions_of_bonding": 3, "is_polar": true, "nearest_neighbours_Å": {"In–Se": 2.55, "Y–Se": 2.8}, "neighbours": {"Y1 and Y2": "7 Se at 2.80 to 3.09 Å", "In": "4 Se (1 at 2.55, 2 at 2.59 and 1 at 2.63 Å) [InSe₄ tetrahedron, angles 95 to 122°]", "Se1 and Se4": "1 In at 2.55 to 2.59 Å and 3 Y at 2.87 to 3.09 Å", "Se2": "1 In at 2.63 Å and 4 Y at 3.06 Å", "Se3": "4 Y at 2.80 to 2.92 Å"}, "shortest_distances_of_other_pairs_Å": {"Y–In": 3.81}, "lowest_mixture_of_other_formulas": [{"formula": "Y2Se3", "space_group": "Fddd", "share_of_atoms": 0.75, "formation_energy_eV_per_atom": -2.192, "structure_is_from": "the Materials Project"}, {"formula": "In2Se3", "space_group": "I4_1/amd", "share_of_atoms": 0.25, "formation_energy_eV_per_atom": -0.674, "structure_is_by_analogy": true}], "energy_above_that_mixture_meV_per_atom": 16}, "notes_on_the_results": {"notes": ["Through its 7 Se, Y1 shares edges with 8 Y and 1 In, and corners with 2 Y and 1 In. Through its 7 Se, Y2 shares a face with 1 Y, edges with 5 Y and 1 In, and corners with 5 Y and 3 In. Through its 4 Se, In shares edges with 3 Y, and corners with 7 Y.", "Another structure of this formula, one built by analogy with a form of Gd₃InSe₆, in space group Pnnm, lies 15 meV per atom below the crystal. That structure has a formation energy of −1.811 eV per atom and 24.1 Å³ per atom, and is listed with 40 atoms in its primitive cell. On its own mesh of k-points, that structure's gap is 1.0 eV in r²SCAN+rVV10.", "The relaxed crystal is itself among the listed phases, one from Alexandria.", "No moments survive from a start with parallel spins.", "The band gap is indirect, from the zone-boundary point k = (0, 1, 0) to a point near k = (0.11, 0, 0.38). The least direct gap lies at the zone-boundary point k = (0, 1, 0). Here k is in the reciprocal axes of the conventional cell."]}, "run_times": {"relaxation_and_ground_state": ["The learned potential PET-MAD, first guess at the structure, which DFT may not use (20 atoms): 11 s on 4 vCPUs (Intel Xeon).", "r²SCAN+rVV10 single point, 2 runs (20 atoms): 30 s (16 k-points, spin-polarised) and 63 s (90 k-points) on 4 vCPUs (Intel Xeon).", "r²SCAN+rVV10 relaxation (20 atoms, 16 k-points, 6 steps): 25 s on 4 vCPUs (AMD EPYC 9R45).", "r²SCAN+rVV10 single point with band energies, 3 runs (20 atoms, 16 k-points): from 29 s (bands at 22 k-points) to 1.9 min (bands at 48 k-points) on 4 vCPUs, summing to 2.9 min.", "Together these used 20 vCPU-minutes."]}}